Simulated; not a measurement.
{"formula": "NbRhIrIn", "space_group": "I-4m2", "property": "Mössbauer parameters", "of": {"nucleus": "193Ir"}, "method": {"name": "r²SCAN", "program": "dft", "known_error": "These runs use's own PAW data, which differ from the ground state's."}, "notes": ["Spin–orbit coupling is left out, which can move the gradients at and beside Ir and In. In our tests it moved some heavy elements' by next to nothing, and Bi's in Bi₂Se₃ by over half."], "structure": {"cell": {"a": 4.15, "c": 7.499}, "sites": [["Nb", "2a", 0, 0, 0], ["Rh", "2c", 0, 0.5, 0.25], ["Ir", "2d", 0, 0.5, 0.75], ["In", "2b", 0, 0, 0.5]], "relaxed_in": "r²SCAN", "starting_structure": "a calculated one from the Alexandria database"}, "values": {"sites": {"Ir": {"isomer_shift_mm_per_s": 0.07, "quadrupole_splitting_mm_per_s": -0.94, "Vzz_1e21_V_per_m2": -6.13, "asymmetry": 0, "Vzz_axis": "along c"}}}, "ground_state": {"method": "r²SCAN", "program": "dft", "energy_above_hull_meV_per_atom": 66, "magnetic_order": "none"}, "notes_on_the_results": {"notes": ["The parameters are for atoms at rest. Velocities are for the γ ray of 73 keV. The splitting has the sign of eQVzz, for the ground level's tabulated quadrupole moment Q of +751 mb (Stone, IAEA, INDC(NDS)-0833, 2021).", "By Löwdin's projections in the DFT code, Ir's d orbitals hold 8.02 electrons, and dxy + dx²−y² − (dxz + dyz)/2 − dz² is −0.06, with z along the axis of Vzz. These counts move charge from anions to cations, so they compare only between sites with like neighbours, and to about 0.03 electron. A positive imbalance makes Vzz more positive, but uneven p orbitals, which aren't counted, often outweigh it.", "The isomer shift is against Ir metal, from the density at the nucleus by a straight line that is fitted to the measured shifts of 7 sites. So few sites make the known error itself unsure, and five of them are complex ions, which we calculated in salts of our own choice."]}, "run_times": {"this_property": ["r²SCAN single point with electric field gradients (4 atoms, 16,000 k-points): 3.0 min on 4 vCPUs (Intel Xeon).", "r²SCAN single point with electric field gradients on a coarser k-mesh as a check (4 atoms, 6,400 k-points): 64 s on 4 vCPUs (Intel Xeon).", "r²SCAN single point (4 atoms, 3,456 k-points): 57 s on 4 vCPUs (Intel Xeon).", "Together these used 20 vCPU-minutes."]}}